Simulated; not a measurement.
{"material": "LuS", "space_group": "Fm-3m (225)", "method": "Plane-wave PAW DFT in our DFT code, on a perfect, fully ordered crystal, which may really be disordered, or stable only at another pressure or temperature. The main method, r²SCAN, relaxed it at 0 K within its space group, and searched its primitive cell for a lower electronic or magnetic state. Its Fermi surface is in r²SCAN, PBEsol, LAK (the meta-GGA of Lebeda, Aschebrock and Kümmel), HSE06 and r²SCAN with spin–orbit coupling, all from that structure and any moments, with no further search. Spin–orbit coupling is left out unless it's named. The interpolated bands were cut into sheets at a row of energies, for a thermal mean at 295 K, and Chambers's formula was summed over the electrons' semiclassical orbits on them, without magnetic breakdown. Except in any section on phonons, the scattering isn't calculated. Every state is assumed to have either the same mean free path λ or the same relaxation time, whose size then cancels from the weak-field Hall coefficient.", "definitions": "The Hall tensor R is that of E = (R B) × J, and is negative for electrons. Its mean is a third of its trace. The Hall density is 1/|eR|, from that mean, and counts the carriers only for a single round pocket. ρλ is the resistivity times an equal path, and its mean is that of the mean conductivity. The Hall mobility is the size of the mean R over the mean resistivity, so in an anisotropic metal it mixes directions. It's left out where the anisotropy is extreme, or puts it above the mobility for every choice of axes. The ballistic conductance is per area of the named plane. x lies along a, y in the plane of a and b, and z at right angles to both.", "tests": "Our tests, as shares of a Hall tensor's largest component (or of 0.5e-10 m³/C, if that is more), for assumed scattering: in the main method, finer meshes and sheets moved about 4,000 metals' tensors at 0 K by a median 0.3%, about one in 100 by over 10%, and the worst by 56%. Our own sum over the triangles stands in for the orbits where the usual sheets failed, where ρλ differs over tenfold between directions, or where the tensors at 0 and 295 K lie very far apart. In PBEsol, VASP with BoltzTraP2 repeated 131 cells of up to 8 atoms within a median 2.5% for equal paths and 5% for equal times, though a tenth were over about 20% off, and the worst 73%. The finer settings moved the mean transverse magnetoresistance at 100 T nm by a median 0.3% of itself and up to 20%, where it's over 0.001%. HSE06's k-mesh is twice as coarse as the others', and neither it nor the phonons' meshes were tested.", "lab_check": "Our Hall coefficients missed their lab check, which was fixed beforehand for equal paths. In 15 nonmagnetic compounds at room temperature, two of them silicides and none an aluminide, the main method's differed from the measured ones by a median 59%, with one sign wrong, and 5 of 14 elements' signs were wrong too. For equal times the compounds' differed by 57%, with no sign wrong. With the phonons' own scattering they differed by 39%, with no sign wrong, in the 14 that gave a value. Most of the measurements are of films or were read off figures, and three doubtful ones were left out. Other studies of three of our worst misses, which we looked for only afterwards, differ from those used by up to tenfold and lie nearer to ours, so these figures may overstate our errors up to twofold.", "series": ["Crystals in Fm-3m with 1 S and 1 X in the primitive cell: Hall coefficients", "Crystals in Fm-3m with 1 Lu and 1 X in the primitive cell: Hall coefficients"], "with_the_phonons'_scattering": {"method": "The linearised Boltzmann equation was solved at 295 K, at each functional's own 0 K lattice and without spin–orbit coupling, with harmonic phonons and their couplings from density-functional perturbation theory. It leaves out thermal expansion, anharmonicity, defects and all other scattering. The mean free path is ρλ over the resistivity, averaged over three axes.", "doubts": ["Some of these results are doubtful; see the notes after them."], "by_method": {"r²SCAN": {"Hall_coefficient_1e-10_m3_C": -2.07, "resistivity_uohm_cm": 26.2, "mean_free_path_nm": 3.56, "Hall_mobility_cm2_V_s": 7.9, "cell_lengths_A": [5.361, 5.361, 5.361]}, "PBEsol": {"Hall_coefficient_1e-10_m3_C": -1.98, "resistivity_uohm_cm": 19.2, "mean_free_path_nm": 4.75, "Hall_mobility_cm2_V_s": 10.0, "cell_lengths_A": [5.308, 5.308, 5.308]}, "RPBE": {"Hall_coefficient_1e-10_m3_C": -2.06, "resistivity_uohm_cm": 34.6, "mean_free_path_nm": 2.81, "Hall_mobility_cm2_V_s": 5.9, "cell_lengths_A": [5.436, 5.436, 5.436]}}, "the_resistivity's_lab_check": "This method missed its lab check. At room temperature the main method differed from the measured phonon-limited resistivities of 10 compounds by a factor of 1.6 on average (7 too low). Studies of one compound can differ by 70%. It differed from 16 less certain values, most of which include defects' resistance, by a factor of 1.9 on average (15 too low).", "notes_on_the_results": {"doubts": ["In r²SCAN and RPBE the program warned that its phonons hadn't converged with their meshes."]}}, "Hall_coefficient_at_295_K_for_assumed_scattering_1e-10_m3_C": {"r²SCAN": {"equal_mean_free_paths": -1.9, "equal_relaxation_times": -1.96}, "PBEsol": {"equal_mean_free_paths": -1.83, "equal_relaxation_times": -1.9}, "LAK": {"equal_mean_free_paths": -1.91, "equal_relaxation_times": -1.99}, "HSE06": {"equal_mean_free_paths": -1.9, "equal_relaxation_times": -1.98}, "r²SCAN with spin–orbit coupling": {"equal_mean_free_paths": -1.84, "equal_relaxation_times": -1.95}}, "its_mean_for_equal_paths": {"sign": "All 5 methods with a value have it negative, though they share that assumption.", "range_across_methods_1e-10_m3_C": 0.08, "as_percent_of_their_mean_size": 4.3}, "from_that_mean": {"r²SCAN": {"sign": "as of electrons", "Hall_density_1e22_per_cm3": 3.29, "Hall_density_per_atom": 0.634, "Hall_mobility_for_each_nm_of_path_cm2_V_s": 2.03}, "PBEsol": {"sign": "as of electrons", "Hall_density_1e22_per_cm3": 3.4, "Hall_density_per_atom": 0.655, "Hall_mobility_for_each_nm_of_path_cm2_V_s": 1.96}, "LAK": {"sign": "as of electrons", "Hall_density_1e22_per_cm3": 3.27, "Hall_density_per_atom": 0.629, "Hall_mobility_for_each_nm_of_path_cm2_V_s": 2.04}, "HSE06": {"sign": "as of electrons", "Hall_density_1e22_per_cm3": 3.29, "Hall_density_per_atom": 0.633, "Hall_mobility_for_each_nm_of_path_cm2_V_s": 2.02}, "r²SCAN with spin–orbit coupling": {"sign": "as of electrons", "Hall_density_1e22_per_cm3": 3.4, "Hall_density_per_atom": 0.654, "Hall_mobility_for_each_nm_of_path_cm2_V_s": 1.93}}, "by_band_in_r²SCAN_for_equal_paths": {"about": "The bands near the Fermi level, upwards in energy, but for those with next to no part. Two that a screw axis sticks together on a face of the zone count as one.", "bands": [{"percent_of_the_conductivity": 93.3, "part_of_the_mean_Hall_coefficient_1e-10_m3_C": -1.37}, {"percent_of_the_conductivity": 4.5, "part_of_the_mean_Hall_coefficient_1e-10_m3_C": -0.324}, {"percent_of_the_conductivity": 2.2, "part_of_the_mean_Hall_coefficient_1e-10_m3_C": -0.203}]}, "magnetoresistance": {"about": "The rise of the resistivity in a field, in % and to no finer than 0.001, for equal paths. It depends only on the field times the path. A mean is over fields and currents along x, y and z. These values have no lab check.", "transverse_mean": {"r²SCAN": {"100 T nm": 0.56, "1000 T nm": 10.0}, "PBEsol": {"100 T nm": 0.59, "1000 T nm": 11.0}, "LAK": {"100 T nm": 0.54, "1000 T nm": 10.0}, "HSE06": {"100 T nm": 0.52, "1000 T nm": 9.4}, "r²SCAN with spin–orbit coupling": {"100 T nm": 0.46, "1000 T nm": 10.0}}, "longitudinal_mean": {"r²SCAN": {"100 T nm": 0.26, "1000 T nm": 2.3}, "PBEsol": {"100 T nm": 0.26, "1000 T nm": 2.4}, "LAK": {"100 T nm": 0.26, "1000 T nm": 2.3}, "HSE06": {"100 T nm": 0.26, "1000 T nm": 1.9}, "r²SCAN with spin–orbit coupling": {"100 T nm": 0.13, "1000 T nm": 1.5}}}, "Fermi_surface": {"r²SCAN": {"rho_lambda_1e-16_ohm_m2": 9.34, "mean_speed_1e5_m_s": 10.4, "ballistic_conductance_1e15_S_m2": {"(001)": 0.741, "(110)": 0.816, "(111)": 0.843}}, "PBEsol": {"rho_lambda_1e-16_ohm_m2": 9.35, "mean_speed_1e5_m_s": 9.99, "ballistic_conductance_1e15_S_m2": {"(001)": 0.733, "(110)": 0.816, "(111)": 0.846}}, "LAK": {"rho_lambda_1e-16_ohm_m2": 9.36, "mean_speed_1e5_m_s": 10.5, "ballistic_conductance_1e15_S_m2": {"(001)": 0.744, "(110)": 0.813, "(111)": 0.839}}, "HSE06": {"rho_lambda_1e-16_ohm_m2": 9.4, "mean_speed_1e5_m_s": 11.4, "ballistic_conductance_1e15_S_m2": {"(001)": 0.739, "(110)": 0.81, "(111)": 0.835}}, "r²SCAN with spin–orbit coupling": {"rho_lambda_1e-16_ohm_m2": 9.5, "mean_speed_1e5_m_s": 10.4, "ballistic_conductance_1e15_S_m2": {"(001)": 0.724, "(110)": 0.801, "(111)": 0.832}}}, "at_0_K": {"Hall_coefficient_1e-10_m3_C": {"r²SCAN": {"equal_mean_free_paths": -1.89, "equal_relaxation_times": -1.96}}, "largest_change_of_a_component_with_finer_meshes_and_sheets_in_r²SCAN": {"equal_mean_free_paths": {"1e-10_m3_C": 0.001, "percent_of_the_largest_component": 0.0}, "equal_relaxation_times": {"1e-10_m3_C": 0.001, "percent_of_the_largest_component": 0.1}}}, "copper_calculated_likewise": {"Hall_coefficient_at_295_K_1e-10_m3_C": {"with_the_phonons'_scattering": {"r²SCAN": -0.399, "PBEsol": -0.389, "RPBE": -0.477}, "equal_mean_free_paths": {"r²SCAN": -0.357, "PBEsol": -0.358, "LAK": -0.35, "HSE06": -0.375}, "equal_relaxation_times": {"r²SCAN": -0.452, "PBEsol": -0.453, "LAK": -0.444, "HSE06": -0.472}}, "transverse_magnetoresistance_at_100_T_nm_percent": {"r²SCAN": 0.027, "PBEsol": 0.027, "LAK": 0.027, "HSE06": 0.028}}, "structure_in_r²SCAN": {"conventional_cell": {"lengths_A": [5.3614, 5.3614, 5.3614], "angles_deg": [90.0, 90.0, 90.0]}, "primitive_vectors_A": [[0.0, 2.6807, 2.6807], [2.6807, 0.0, 2.6807], [2.6807, 2.6807, 0.0]], "fractional_sites": [["Lu", 0.0, 0.0, 0.0], ["S", 0.5, 0.5, 0.5]]}, "run_times": ["r²SCAN relaxation of the crystal, with a search for lower electronic states, in our DFT code (2 atoms): 38 s on 32 vCPUs (Intel Xeon).", "r²SCAN Fermi sheets at 295 K, with their orbits in a magnetic field, in our DFT code (2 atoms): 71 s on 16 vCPUs (Intel Xeon).", "r²SCAN Fermi sheets at 0 K, with their orbits in a magnetic field, in our DFT code, 2 runs (2 atoms): 14 to 27 s each on 16 vCPUs (Intel Xeon).", "PBEsol Fermi sheets at 295 K, with their orbits in a magnetic field, in our DFT code (2 atoms): 87 s on 16 vCPUs (Intel Xeon).", "LAK Fermi sheets at 295 K, with their orbits in a magnetic field, in our DFT code (2 atoms): 74 s on 16 vCPUs (Intel Xeon).", "HSE06 Fermi sheets at 295 K, with their orbits in a magnetic field, in our DFT code (2 atoms): 133 s on 16 vCPUs (Intel Xeon).", "r²SCAN with spin–orbit coupling Fermi sheets at 295 K, with their orbits in a magnetic field, in our DFT code (2 atoms): 123 s on 16 vCPUs (AMD EPYC 9755).", "r²SCAN phonons and their Hall coefficient, in our DFT code (2 atoms): 173 s on 32 vCPUs (AMD EPYC).", "PBEsol relaxation of the crystal, with a search for lower electronic states, in our DFT code (2 atoms): 16 s on 32 vCPUs (Intel Xeon).", "PBEsol phonons and their Hall coefficient, in our DFT code (2 atoms): 91 s on 32 vCPUs (AMD EPYC).", "RPBE relaxation of the crystal, with a search for lower electronic states, in our DFT code (2 atoms): 35 s on 32 vCPUs (Intel Xeon).", "RPBE phonons and their Hall coefficient, in our DFT code (2 atoms): 324 s on 32 vCPUs (Intel Xeon)."]}